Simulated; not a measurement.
{"formula": "AgRe2O8", "space_group": "P-1", "property": "a calculation that gave no result", "of": {"calculation": "magnetocrystalline anisotropy", "settings": {"functional": "r2SCAN", "self-consistent": false}}, "method": {"name": "magnetocrystalline anisotropy, for the crystal as relaxed in r²SCAN+rVV10", "program": "dft"}, "notes": ["The remaining notes are on the crystal's structure and ground state.", "Without a U, the gap in r²SCAN+rVV10 of a compound with moments on an open d shell can be several times too narrow.", "r²SCAN+rVV10 can choose the wrong magnetic order, or give one to a crystal that really has none."], "caution": "The crystal's structure or ground state is in some doubt; see the notes after the results.", "structure": {"cell": {"a": 5.206, "b": 5.287, "c": 7.301, "alpha": 93.55, "beta": 91.26, "gamma": 115.86}, "sites": [["Ag", "1a", 0, 0, 0], ["Re", "2i", 0.3276, 0.6652, 0.2631], ["O", "2i", 0.0403, 0.3517, 0.174], ["O", "2i", 0.3042, 0.957, 0.1764], ["O", "2i", 0.3236, 0.6893, 0.4963], ["O", "2i", 0.3551, 0.3325, 0.7996]], "relaxed_in": "r²SCAN+rVV10", "starting_structure": "a calculated one, made by putting other elements into a structure from the Materials Project or the Crystallography Open Database and relaxing it with the learned potential PET-OMat"}, "ground_state": {"method": "r²SCAN+rVV10", "program": "dft", "energy_above_hull_meV_per_atom": 59, "magnetic_order": "ferromagnetic", "kind_of_order_is_decided_in_this_method": false}, "notes_on_the_results": {"notes": ["The anisotropy is not settled, since second variation couldn't be solved, and self-consistent runs alone aren't made for an order of so low a symmetry. The finest k-mesh has 90 points, with a smearing of 0.05 eV.", "The remaining notes are on the crystal's structure and ground state.", "The crystal's relaxation began in space group P-3 with 11 atoms in the primitive cell, and didn't keep that symmetry.", "The magnetic order is undecided, since the lowest states are too close to rank with confidence."]}, "run_times": {"this_calculation": ["r²SCAN single point with force-theorem magnetic anisotropy, stopped by an error (11 atoms, 90 k-points, spin-polarised): 48 s on 16 vCPUs (Intel Xeon).", "r²SCAN single point (11 atoms, 90 k-points, spin-polarised): 24 s on 16 vCPUs (AMD EPYC).", "pymatgen, Ewald sums of magnetic dipoles: 1 s on 4 vCPUs (AMD EPYC).", "Together these used 19 vCPU-minutes."]}}